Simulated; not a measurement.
{"material": "amorphous Si₀.₇Ca₀.₃O₁.₇ on GaAs", "family": "amorphous insulators on silicon, germanium and other cubic channels", "design": {"channel": "GaAs", "host": "Si", "guest": "Ca", "share": 0.3, "nitrogen": 0}, "what": "one cell of amorphous Si₀.₇Ca₀.₃O₁.₇", "formula": "Ca13O73Si30", "method": "Quenched from the melt with the learned potential PET-MAD, which also gave the vibrations, and relaxed with its cell in r²SCAN (our DFT code). The gap with vibrations is from one snapshot, so its difference from the gap at rest is noisy. A gap is at Γ. It passes over one filled level for every 20 anions, and up to as many empty ones that are spread over fewer than ten atoms. The optical permittivity is from r²SCAN in VASP.", "check_against_measurements": {"summary": "This method failed its check, against internal photoemission from one group on 12 channels and photoemission from seven groups on silicon. Between channels, a change in the insulator's conduction edge over the channel's valence edge was 0.68 eV off (root mean square), where 0.5 was allowed and predicting no change gives 0.70. A change of insulator was 0.69 eV off for electrons, against 0.64, and 0.87 for holes, against 0.92. Without silica, both were about twice as far off as predicting no change. Against internal photoemission, the conduction edges of insulators other than silica lay 0.5 eV too low on silicon, on average, and 0.5 eV too high on germanium. Barriers for holes were 0.7 eV too high on average, and Al₂O₃'s and HfO₂'s on silicon 0.9 to 2.3 eV too high. Nine of the alloy channels weren't compared, SiGe among them. The channel's gap, which the barrier for electrons subtracts, is unchecked, as are the density, the permittivity and the bonds.", "properties": {}}, "caveats": ["By our own rule, a cell is partly crystallised if its cations' strongest Bragg peak is over half a perfect crystal's. Glassy ones have 0.15 to 0.4 of it, and some lie between.", "The hybrid's gaps of these glasses can miss those of real films by about 2 eV either way. Silica's is 9.9 eV against a measured 8.9 (Afanas'ev and Stesmans, 2000)."], "quench_ps": 13.8, "partly_crystallised": false, "density_g_cm3": 2.469, "optical_permittivity_zz": 2.379, "gap_ev": {"r2scan": 5.004, "hse06": 6.061, "dielectric_dependent_pbe0": 8.493, "dielectric_dependent_pbe0_with_vibrations": 8.225}, "cations": {"Ca": {"anions_around": 5.385, "median_bond_angstrom": 2.382}, "Si": {"anions_around": 4.0, "median_bond_angstrom": 1.627}}, "largest_force_left_ev_angstrom": 0.064, "structure_from_learned_potential": {"lattice_angstrom": [[11.989, 0.0, 0.0], [0.0, 11.989, 0.0], [0.0, 0.0, 11.989]], "sites_fractional": [["O", 0.8808, 0.774, 0.8706], ["Ca", 0.293, 0.6613, 0.9626], ["O", 0.791, 0.4773, 0.0936], ["O", 0.76, 0.0841, 0.7583], ["Si", 0.3814, 0.5699, 0.528], ["O", 0.7266, 0.2195, 0.9357], ["Si", 0.1726, 0.8358, 0.17], ["Si", 0.9251, 0.9031, 0.8771], ["Si", 0.3026, 0.4456, 0.7315], ["O", 0.3334, 0.5328, 0.8265], ["O", 0.114, 0.1018, 0.7312], ["Si", 0.5599, 0.5715, 0.9717], ["O", 0.3447, 0.3421, 0.141], ["Si", 0.4816, 0.9504, 0.2779], ["O", 0.0022, 0.0247, 0.5507], ["Si", 0.4805, 0.0628, 0.0312], ["Ca", 0.8636, 0.8776, 0.5567], ["Si", 0.6862, 0.1107, 0.6431], ["O", 0.474, 0.0059, 0.1548], ["Si", 0.0519, 0.9987, 0.6811], ["O", 0.3216, 0.8373, 0.4884], ["O", 0.0498, 0.6588, 0.9665], ["O", 0.5395, 0.8498, 0.5074], ["O", 0.1427, 0.4178, 0.3017], ["O", 0.7323, 0.0723, 0.1072], ["Si", 0.7059, 0.502, 0.5302], ["O", 0.7224, 0.8519, 0.125], ["O", 0.4519, 0.5567, 0.4142], ["Si", 0.0784, 0.0696, 0.4411], ["O", 0.9559, 0.3169, 0.5861], ["O", 0.3952, 0.4794, 0.6277], ["Si", 0.0252, 0.4603, 0.2593], ["O", 0.1803, 0.4704, 0.6659], ["O", 0.0478, 0.5261, 0.1393], ["O", 0.5159, 0.4551, 0.2402], ["O", 0.8768, 0.6713, 0.1094], ["O", 0.9267, 0.7444, 0.4452], ["Ca", 0.6003, 0.6936, 0.3856], ["Si", 0.2686, 0.8997, 0.3843], ["O", 0.7489, 0.4154, 0.6252], ["O", 0.6317, 0.4376, 0.4313], ["Si", 0.4234, 0.8223, 0.5748], ["Si", 0.4171, 0.4552, 0.1429], ["O", 0.9969, 0.065, 0.3296], ["Ca", 0.3018, 0.2799, 0.9587], ["Ca", 0.2683, 0.2792, 0.3187], ["Si", 0.7578, 0.6032, 0.1359], ["O", 0.0459, 0.7089, 0.7569], ["O", 0.7292, 0.8519, 0.4123], ["O", 0.6331, 0.6028, 0.5769], ["O", 0.2585, 0.8253, 0.0712], ["Ca", 0.5139, 0.6117, 0.7404], ["O", 0.1278, 0.2339, 0.9709], ["O", 0.1209, 0.9617, 0.1774], ["Si", 0.1616, 0.7762, 0.7349], ["Ca", 0.8423, 0.7929, 0.2731], ["O", 0.9319, 0.1468, 0.9031], ["O", 0.5606, 0.1267, 0.6741], ["O", 0.2113, 0.6896, 0.6425], ["O", 0.5745, 0.0091, 0.3618], ["Ca", 0.5502, 0.8133, 0.0693], ["Ca", 0.1256, 0.2667, 0.641], ["O", 0.8213, 0.5492, 0.4742], ["Si", 0.9377, 0.6119, 0.4536], ["Si", 0.7915, 0.9546, 0.0807], ["O", 0.4933, 0.4681, 0.029], ["O", 0.2926, 0.3182, 0.7649], ["O", 0.2392, 0.7972, 0.8393], ["O", 0.9223, 0.3205, 0.0281], ["O", 0.3587, 0.9832, 0.3297], ["O", 0.9979, 0.1394, 0.1194], ["Si", 0.6346, 0.9347, 0.4576], ["O", 0.6518, 0.632, 0.0566], ["Si", 0.1576, 0.5793, 0.5887], ["Ca", 0.7816, 0.4363, 0.8744], ["O", 0.3649, 0.0942, 0.9669], ["O", 0.425, 0.6851, 0.5844], ["O", 0.8234, 0.9595, 0.9494], ["O", 0.1464, 0.1818, 0.4575], ["O", 0.9877, 0.5675, 0.3347], ["Si", 0.6842, 0.1878, 0.0614], ["O", 0.6207, 0.5238, 0.8631], ["Ca", 0.2126, 0.961, 0.9382], ["Ca", 0.2276, 0.5964, 0.2886], ["O", 0.835, 0.2866, 0.7675], ["Si", 0.8334, 0.3073, 0.6287], ["O", 0.4829, 0.6782, 0.9405], ["Si", 0.8151, 0.1742, 0.8419], ["O", 0.0405, 0.921, 0.9366], ["O", 0.0732, 0.7403, 0.1703], ["O", 0.736, 0.28, 0.1462], ["O", 0.7001, 0.9988, 0.5595], ["Si", 0.0057, 0.0323, 0.1981], ["O", 0.9029, 0.9492, 0.1665], ["O", 0.506, 0.8198, 0.2647], ["Si", 0.0091, 0.6469, 0.0932], ["O", 0.4214, 0.879, 0.6915], ["O", 0.5501, 0.1804, 0.0522], ["O", 0.2304, 0.8042, 0.2924], ["O", 0.9221, 0.3736, 0.2423], ["Si", 0.5078, 0.4311, 0.3735], ["O", 0.1326, 0.8905, 0.6679], ["O", 0.3381, 0.566, 0.1483], ["Ca", 0.4659, 0.0257, 0.7867], ["O", 0.16, 0.9638, 0.4216], ["O", 0.2507, 0.5687, 0.4838], ["Si", 0.9644, 0.6674, 0.8553], ["O", 0.0329, 0.5787, 0.5451], ["O", 0.9369, 0.946, 0.7421], ["O", 0.5412, 0.9715, 0.9539], ["Si", 0.8448, 0.3588, 0.1328], ["O", 0.758, 0.2051, 0.5781], ["O", 0.7307, 0.6365, 0.2605], ["Si", 0.0035, 0.2103, 0.0016], ["O", 0.4188, 0.3393, 0.403], ["O", 0.9037, 0.5543, 0.8363]]}, "structure_after_r2scan": {"lattice_angstrom": [[11.864, -0.255, -0.649], [-0.255, 11.927, 0.114], [-0.649, 0.114, 12.075]], "sites_fractional": [["O", 0.8987, 0.7906, 0.8029], ["Ca", 0.253, 0.6458, 0.9869], ["O", 0.7613, 0.4716, 0.1177], ["O", 0.7482, 0.0962, 0.7731], ["Si", 0.4081, 0.555, 0.553], ["O", 0.7055, 0.2469, 0.9249], ["Si", 0.1607, 0.842, 0.1643], ["Si", 0.9401, 0.9134, 0.8622], ["Si", 0.3136, 0.4302, 0.7467], ["O", 0.3101, 0.5217, 0.8406], ["O", 0.1892, 0.0456, 0.7405], ["Si", 0.5262, 0.5807, 0.9768], ["O", 0.3403, 0.3449, 0.1561], ["Si", 0.488, 0.9496, 0.278], ["O", 0.042, 0.0407, 0.5572], ["Si", 0.448, 0.0707, 0.036], ["Ca", 0.8414, 0.7786, 0.582], ["Si", 0.6791, 0.1079, 0.647], ["O", 0.489, 0.0069, 0.1553], ["Si", 0.0757, 0.984, 0.6814], ["O", 0.3427, 0.8129, 0.4747], ["O", 0.0248, 0.6658, 0.9586], ["O", 0.5608, 0.8409, 0.5143], ["O", 0.1566, 0.424, 0.293], ["O", 0.7199, 0.065, 0.0466], ["Si", 0.7498, 0.5026, 0.5044], ["O", 0.7253, 0.8575, 0.1115], ["O", 0.4761, 0.5448, 0.446], ["Si", 0.1078, 0.0699, 0.4461], ["O", 0.964, 0.2915, 0.6152], ["O", 0.4111, 0.4696, 0.658], ["Si", 0.0361, 0.4669, 0.2479], ["O", 0.1948, 0.4429, 0.6572], ["O", 0.0413, 0.5343, 0.127], ["O", 0.5108, 0.4791, 0.2554], ["O", 0.8567, 0.6655, 0.0907], ["O", 0.932, 0.7286, 0.4397], ["Ca", 0.6096, 0.6908, 0.3728], ["Si", 0.279, 0.8944, 0.3828], ["O", 0.7805, 0.4295, 0.618], ["O", 0.6498, 0.4324, 0.4291], ["Si", 0.4471, 0.81, 0.5728], ["Si", 0.4067, 0.4638, 0.1536], ["O", 0.0213, 0.0629, 0.3299], ["Ca", 0.2925, 0.2911, 0.9751], ["Ca", 0.2697, 0.2759, 0.3165], ["Si", 0.745, 0.6039, 0.1387], ["O", 0.0455, 0.6548, 0.7531], ["O", 0.7417, 0.8546, 0.4211], ["O", 0.7186, 0.6271, 0.534], ["O", 0.247, 0.8188, 0.0779], ["Ca", 0.4047, 0.6914, 0.7856], ["O", 0.1088, 0.2843, 0.9638], ["O", 0.1271, 0.9715, 0.1772], ["Si", 0.1483, 0.7445, 0.7315], ["Ca", 0.8455, 0.815, 0.2767], ["O", 0.913, 0.1584, 0.9309], ["O", 0.5479, 0.1096, 0.6555], ["O", 0.2218, 0.6715, 0.6525], ["O", 0.5848, 0.0078, 0.3687], ["Ca", 0.5373, 0.8258, 0.0727], ["Ca", 0.1392, 0.2437, 0.6448], ["O", 0.8591, 0.507, 0.4353], ["Si", 0.9599, 0.6006, 0.4309], ["Si", 0.796, 0.9555, 0.0566], ["O", 0.4687, 0.4721, 0.0377], ["O", 0.3107, 0.3005, 0.7796], ["O", 0.2366, 0.777, 0.8358], ["O", 0.9125, 0.3379, 0.0408], ["O", 0.3666, 0.9761, 0.323], ["O", 0.0288, 0.1668, 0.1315], ["Si", 0.6522, 0.9342, 0.4667], ["O", 0.63, 0.636, 0.0629], ["Si", 0.1783, 0.5579, 0.5859], ["Ca", 0.709, 0.4614, 0.8022], ["O", 0.3211, 0.1106, 0.0207], ["O", 0.4552, 0.6749, 0.6044], ["O", 0.8345, 0.9353, 0.9345], ["O", 0.1755, 0.1872, 0.4623], ["O", 0.0208, 0.5807, 0.3194], ["Si", 0.6734, 0.1888, 0.0421], ["O", 0.5651, 0.5553, 0.8585], ["Ca", 0.2308, 0.9515, 0.9327], ["Ca", 0.242, 0.6043, 0.3044], ["O", 0.8292, 0.3055, 0.7781], ["Si", 0.84, 0.3064, 0.6415], ["O", 0.4421, 0.6866, 0.9693], ["Si", 0.8015, 0.1955, 0.8528], ["O", 0.0536, 0.9124, 0.9411], ["O", 0.0481, 0.7574, 0.1563], ["O", 0.7398, 0.2589, 0.1453], ["O", 0.7122, 0.0, 0.5738], ["Si", 0.0206, 0.0481, 0.1957], ["O", 0.9048, 0.9765, 0.1543], ["O", 0.5085, 0.8192, 0.2632], ["Si", 0.9891, 0.6532, 0.0834], ["O", 0.4291, 0.8668, 0.6858], ["O", 0.5369, 0.1814, 0.0357], ["O", 0.217, 0.8048, 0.2924], ["O", 0.9269, 0.3805, 0.2474], ["Si", 0.5169, 0.4292, 0.3826], ["O", 0.0916, 0.8495, 0.6615], ["O", 0.3249, 0.5691, 0.1568], ["Ca", 0.4166, 0.0416, 0.7484], ["O", 0.1913, 0.9655, 0.4392], ["O", 0.2748, 0.5588, 0.4961], ["Si", 0.9469, 0.6654, 0.8367], ["O", 0.0536, 0.5647, 0.5315], ["O", 0.9617, 0.9887, 0.7476], ["O", 0.4578, 0.979, 0.9401], ["Si", 0.8345, 0.361, 0.1389], ["O", 0.7415, 0.216, 0.5911], ["O", 0.7411, 0.6495, 0.2608], ["Si", 0.9993, 0.2402, 0.0136], ["O", 0.4321, 0.3302, 0.4051], ["O", 0.849, 0.5746, 0.8259]]}, "run_times": ["r²SCAN and HSE06 on the channel's crystal in our DFT code (8 atoms): 46 s on 16 vCPUs (Intel Xeon).", "melt, quench and vibrations of the glass with PET-MAD, 6 runs (116 atoms): 2,373 to 3,043 s each on 4 vCPUs (AMD EPYC).", "r²SCAN relaxation of the glass in our DFT code, 6 runs (116 atoms): 282 to 1,093 s each on 16 vCPUs (AMD EPYC, Intel Xeon).", "levels of the glass in our DFT code, once with HSE06 and twice with dielectric-dependent PBE0, 6 runs (116 atoms): 269 to 482 s each on 16 vCPUs (AMD EPYC, Intel Xeon).", "melt and quench of the insulator on the channel with PET-MAD, 10 runs (243 atoms): 839 to 1,523 s each on 16 vCPUs (AMD EPYC, Intel Xeon).", "r²SCAN relaxation of the stack in our DFT code, 10 runs (243 atoms): 170 to 645 s each on 16 vCPUs (AMD EPYC, Intel Xeon)."]}